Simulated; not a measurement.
{"formula": "Mn(PO4)F", "space_group": "P-1", "property": "electric field gradients and quadrupole couplings", "method": {"name": "r²SCAN+U (U = 1.7 eV on Mn)", "program": "dft", "known_error": "In our tests on 74 crystals, none a known magnet or with a U, 83 quadrupole couplings lay typically 10% from the measured ones, but small ones can be far off, and in four salts with nearly degenerate d orbitals Fe's Mössbauer splittings were mostly 1.6 to 3 times too large."}, "notes": ["The gradients are for atoms at rest. Vzz is the tensor's principal value of largest size. A coupling is the size of eQVzz/h, for the isotope's tabulated quadrupole moment Q (Stone, IAEA, INDC(NDS)-0833, 2021). A site's number counts its element's sites in the structure's order.", "The gradients are those of the magnetic state, whose order, uneven filling of the orbitals or slight distortion can give a site a gradient or an asymmetry that the structure's symmetry forbids. Where it makes a site's atoms differ, the largest is given. An NQR line leaves out the hyperfine field of that order, which would split it.", "The remaining notes are on the crystal's structure and ground state.", "In our tests on oxides, the gap in r²SCAN with a U missed measured ones by 0.5 eV on average, and was about as often too wide as too narrow.", "r²SCAN+U can choose the wrong magnetic order, or give one to a crystal that really has none."], "structure": {"cell": {"a": 5.014, "b": 5.062, "c": 7.04, "alpha": 109.58, "beta": 106.96, "gamma": 97.06}, "sites": [["Mn", "1a", 0, 0, 0], ["Mn", "1h", 0.5, 0.5, 0.5], ["P", "2i", 0.0599, 0.3805, 0.7364], ["O", "2i", 0.1458, 0.1658, 0.8395], ["O", "2i", 0.1617, 0.6906, 0.9088], ["O", "2i", 0.2051, 0.3467, 0.569], ["O", "2i", 0.2687, 0.7052, 0.3782], ["F", "2i", 0.3537, 0.183, 0.2323]], "relaxed_in": "r²SCAN+U (U = 1.7 eV on Mn)", "starting_structure": "a calculated one from the Materials Project"}, "values": {"sites": {"Mn1": {"Vzz_1e21_V_per_m2": 9.44, "asymmetry": 0.2, "Vzz_axis": "towards a neighbouring F", "isotope": "55Mn", "quadrupole_coupling_size_MHz": 75.3, "highest_NQR_line_MHz": 22.4}, "Mn2": {"Vzz_1e21_V_per_m2": 9.38, "asymmetry": 0.24, "Vzz_axis": "towards a neighbouring F", "isotope": "55Mn", "quadrupole_coupling_size_MHz": 74.9, "highest_NQR_line_MHz": 22.2}, "P": {"Vzz_1e21_V_per_m2": -0.67, "asymmetry": 0.63}, "O1": {"Vzz_1e21_V_per_m2": 10.7, "asymmetry": 0.46, "isotope": "17O", "quadrupole_coupling_size_MHz": 6.65, "highest_NQR_line_MHz": 1.92}, "O2": {"Vzz_1e21_V_per_m2": 11.2, "asymmetry": 0.51, "isotope": "17O", "quadrupole_coupling_size_MHz": 6.93, "highest_NQR_line_MHz": 1.99}, "O3": {"Vzz_1e21_V_per_m2": 11.7, "asymmetry": 0.37, "isotope": "17O", "quadrupole_coupling_size_MHz": 7.25, "highest_NQR_line_MHz": 2.12}, "O4": {"Vzz_1e21_V_per_m2": 10.2, "asymmetry": 0.54, "isotope": "17O", "quadrupole_coupling_size_MHz": 6.33, "highest_NQR_line_MHz": 1.81}, "F": {"Vzz_1e21_V_per_m2": 17.2, "asymmetry": 0.45}}}, "ground_state": {"method": "r²SCAN+U", "program": "dft", "energy_above_hull_meV_per_atom": 31, "magnetic_order": "ferromagnetic"}, "notes_on_the_results": {"notes": ["By Löwdin's projections, Mn1's d orbitals hold 4.83 electrons, and dxy + dx²−y² − (dxz + dyz)/2 − dz² is +0.18, with z along the axis of Vzz; Mn2's d orbitals hold 4.84 electrons, and dxy + dx²−y² − (dxz + dyz)/2 − dz² is +0.18, with z along the axis of Vzz. These counts move charge from anions to cations, so they compare only between sites with like neighbours, and to about 0.03 electron. A positive imbalance makes Vzz more positive, but uneven p orbitals, which aren't counted, often outweigh it."]}, "run_times": {"this_property": ["r²SCAN+U single point with electric field gradients (14 atoms, 288 k-points, spin-polarised): 28 s on 16 vCPUs (AMD EPYC).", "r²SCAN+U single point (14 atoms, 288 k-points, spin-polarised): 35 s on 16 vCPUs (AMD EPYC).", "Together these used 17 vCPU-minutes."]}}